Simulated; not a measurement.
{"formula": "BeCN2", "space_group": "Cm", "property": "electric field gradients and quadrupole couplings", "method": {"name": "r²SCAN+rVV10", "program": "dft", "known_error": "In our tests on 74 crystals, 83 quadrupole couplings of various elements lay typically 10% from the measured ones, and within 25% four times in five, though small ones can be far off."}, "notes": ["The gradients are for atoms at rest. Vzz is the tensor's principal value of largest size. A coupling is the size of eQVzz/h, for the isotope's tabulated quadrupole moment Q (Stone, IAEA, INDC(NDS)-0833, 2021). A site's number counts its element's sites in the structure's order.", "The remaining notes are on the crystal's structure and ground state.", "The gap in r²SCAN+rVV10 is typically 20 to 30% too narrow, by our tests."], "caution": "Some of these results are doubtful; see the notes after them.", "structure": {"cell": {"a": 6.622, "b": 2.461, "c": 4.56, "beta": 107.24}, "sites": [["Be", "2a", 0, 0, 0], ["C", "2a", 0.4977, 0, 0.4811], ["N", "2a", 0.0003, 0, 0.6427], ["N", "2a", 0.494, 0, 0.1969]], "relaxed_in": "r²SCAN+rVV10", "starting_structure": "a calculated one from the Alexandria database"}, "values": {"sites": {"Be": {"Vzz_1e21_V_per_m2": 1.35, "asymmetry": 0.17, "isotope": "9Be", "quadrupole_coupling_size_MHz": 1.72, "highest_NQR_line_MHz": 0.866}, "C": {"Vzz_1e21_V_per_m2": -2.28, "asymmetry": 0.99}, "N1": {"Vzz_1e21_V_per_m2": 7.1, "asymmetry": 0.1, "Vzz_axis": "along b", "isotope": "14N", "quadrupole_coupling_size_MHz": 3.51, "highest_NQR_line_MHz": 2.72}, "N2": {"Vzz_1e21_V_per_m2": -9.44, "asymmetry": 0.09, "Vzz_axis": "along b", "isotope": "14N", "quadrupole_coupling_size_MHz": 4.67, "highest_NQR_line_MHz": 3.61}}}, "ground_state": {"method": "r²SCAN+rVV10", "program": "dft", "energy_above_hull_meV_per_atom": 117, "magnetic_order": "none"}, "notes_on_the_results": {"notes": ["By Löwdin's projections, N1's p orbital along the axis of Vzz holds 1.13 electrons, and the two across it 1.46 each on average; N2's p orbital along the axis of Vzz holds 1.63 electrons, and the two across it 1.29 each on average. These counts move charge from anions to cations, so they compare only between sites with like neighbours, and to about 0.03 electron. In our tests such counts followed large changes of a gradient, but not always those of about 10%.", "Where the asymmetry is near 1, Vzz's sign and axis say little.", "The remaining notes are on the crystal's structure and ground state.", "The crystal lies 117 meV per atom above another structure of this formula, one from our own calculations in space group Cmc2_1."]}, "run_times": {"this_property": ["r²SCAN+rVV10 single point with electric field gradients (4 atoms, 1,152 k-points): 9 s on 4 vCPUs (AMD EPYC).", "r²SCAN+rVV10 single point (4 atoms, 1,152 k-points): 12 s on 4 vCPUs (AMD EPYC).", "Together these used 84 vCPU-seconds."]}}